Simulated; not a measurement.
{"formula": "BaPdCr2O8", "space_group": "P-3", "property": "orbital make-up of the electronic states", "method": {"name": "r²SCAN, with Löwdin's projections of the states", "program": "our DFT code", "known_error": "In our tests on 61 crystals, our DFT code and VASP agreed within 0.05 eV on a centre and 1 point on a share nine times in ten, but another choice of orbitals often changes a share by 10 to 60% of itself, and typically moves a centre by 0.1 eV, or by 0.3 for an early metal's d and 0.7 for a metal's p."}, "notes": ["Our DFT code projects the states on free atoms' orbitals, made orthogonal by Löwdin's method, and our own script averages over energy, so counts and shares are approximate.", "A shell's centre is the mean energy of the middle 80% of its filled states, over all its element's atoms, and its marks are the means around their 10% and 90% points. Its count includes its share of the bonds, so a formally empty shell has one too.", "What a shell has below the lowest energy that is counted, as in the 2s bands of N, O and F, is left out, so its count can be short.", "Energies are from the valence-band top, and states are counted down to −12 eV, or −17 for Ba 5p. A shell may have gaps between its marks, so its centre is a mean and needn't be a level. Weight in a distant band can pull a mark far out, and the centre too.", "The shares of the highest filled and the lowest empty state are means over any states that are degenerate with them. Those within 0.3 eV can differ, since a flatter band nearby can outweigh that state.", "The rest of the states lies in shells that aren't named, such as most elements' outer s, or in no orbital, as between the atoms. Most metals' empty p shells aren't projected on, so their neighbours' counts and shares take in part of that weight.", "The empty d shell of Ba is projected on for the shares, and not for the counts.", "The d shell of Ba is wide enough to take in part of the neighbours' states, so its weight in the filled states can be too high.", "These states are calculated without spin–orbit coupling, which would split Ba 5p.", "The remaining notes are on the crystal's structure and ground state.", "r²SCAN can choose the wrong magnetic order, or give one to a crystal that really has none."], "caution": "The crystal's structure or ground state is in some doubt; see the notes after the results.", "values": {"filled_shells": {"Ba 5p": {"electrons_per_atom": 5.9, "centre_eV": -11.63, "lower_mark_eV": -11.7, "upper_mark_eV": -11.0}, "Pd 4d": {"electrons_per_atom": 8.2, "centre_eV": -2.64, "lower_mark_eV": -5.9, "upper_mark_eV": -0.6}, "Cr 3d": {"electrons_per_atom": 3.9, "centre_eV": -4.9, "lower_mark_eV": -6.0, "upper_mark_eV": -2.8}, "O 2p": {"electrons_per_atom": 4.8, "centre_eV": -3.58, "lower_mark_eV": -5.7, "upper_mark_eV": -1.7}}, "shares_within_0.3_eV_of_the_valence_band_top_percent": {"O 2p": 42, "Pd 4d": 39, "Cr 3d": 11, "the rest": 7}, "shares_within_0.3_eV_of_the_conduction_band_bottom_percent": {"Pd 4d": 39, "Cr 3d": 28, "O 2p": 24, "Ba 5d": 1, "the rest": 8}, "shares_of_the_highest_filled_state_percent": {"O 2p": 46, "Pd 4d": 40, "Cr 3d": 7, "the rest": 7}, "shares_of_the_lowest_empty_state_percent": {"Pd 4d": 37, "Cr 3d": 31, "O 2p": 22, "Ba 5d": 1, "the rest": 8}, "other_spins_edge_below_the_valence_band_top_eV": 0.85, "other_spins_edge_above_the_conduction_band_bottom_eV": 0.45, "top_and_bottom_have_opposite_spins": true}, "structure": {"cell": {"a": 5.247, "c": 7.489}, "sites": [["Ba", "1a", 0, 0, 0], ["Pd", "1b", 0, 0, 0.5], ["Cr", "2d", "1/3", "2/3", 0.2526], ["O", "2d", "1/3", "2/3", 0.0343], ["O", "6g", 0.0697, 0.3399, 0.3181]], "relaxed_in": "r²SCAN", "starting_structure": "a calculated one from the Alexandria database"}, "ground_state": {"method": "r²SCAN", "program": "our DFT code", "energy_above_hull_meV_per_atom": 40, "magnetic_order": "ferromagnetic", "kind_of_order_is_decided_in_this_method": false}, "notes_on_the_results": {"notes": ["The highest energy at which Ba 5p holds most of the states is −11.53 eV, and the next band begins 5.10 eV above that.", "The remaining notes are on the crystal's structure and ground state.", "The magnetic order is undecided, since the lowest states are too close to rank with confidence.", "The gap depends on the order: in r²SCAN and on the same k-points, another state, with opposed spins and no net moment, has a gap that is 0.06 eV wider.", "Without a U, the gap in r²SCAN of a compound with moments on an open d shell can be several times too narrow."]}, "run_times": {"this_property": ["Our DFT code, r²SCAN single point with density of states, 2 runs (12 atoms, 144 k-points, 1,152-point k-mesh for the density of states, spin-polarised): 32 to 35 s each on 16 vCPUs (AMD EPYC).", "Of these, the runs added for the analysis of the shells (methods run: r²SCAN) used 8.5 vCPU-minutes.", "Of these, the runs added for the analysis of the band edges (methods run: r²SCAN) used 9.3 vCPU-minutes.", "A calculation may also rest on runs that weren't added for it."]}}